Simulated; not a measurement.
{"material": "amorphous La₀.₇Si₀.₃O₁.₂N₀.₃ on GaN", "family": "amorphous insulators on GaN and silicon carbide", "design": {"channel": "GaN", "host": "La", "guest": "Si", "share": 0.3, "nitrogen": 0.2}, "what": "one periodic stack of amorphous La₀.₇Si₀.₃O₁.₂N₀.₃ and GaN(0001), with two interfaces", "formula": "Ga120La28H18N134O54Si12", "method": "Quenched from the melt with the learned potential PET-MAD, and partly relaxed in r²SCAN with the channel's inner planes held. The barriers use this stack's line-up, HSE06 edges for the channel, and dielectric-dependent PBE0 edges for the vibrating glass. The channel is two mirrored halves, whose backs are capped with hydrogen and face each other across a gap.", "check_against_measurements": {"summary": "Barriers for holes were compared with 18 photoemission values from three groups, mostly of simple oxides on GaN. A change of insulator within one group's values was 0.63 eV off, against 1.03 eV for predicting no change, but among the metal oxides alone it was hardly better than predicting no change. Barriers for electrons failed the same check (1.6 eV off, no better than no change), and oxynitrides, the interface's own dipole and the other properties are unchecked.", "properties": {"barrier for holes": {"bar": "missed, with an error in a change of 0.63 eV, where 0.5 was allowed and predicting no change gives 1.03", "least_change_taken_as_resolved": "0.65 eV"}}, "failed": {"barrier for electrons": "an error in a change of 1.63 eV, against a bar of 0.50 and 1.60 for predicting no change"}}, "known_limit": "Against 12 measured cases on GaN and SiC, ten of this method's conduction edges were within about 0.8 eV, as often high as low. MgO's was about 3 eV too low, and that of an oxide of Al and Ti 1.5 eV too high. So a change in the barrier for electrons between insulators was no better than predicting none.", "caveats": ["By our own rule, a cell is partly crystallised if its cations' strongest Bragg peak is over half a perfect crystal's. Glassy ones have 0.15 to 0.4 of it, and some lie between.", "The hybrid's gaps of these glasses can miss those of real films by about 2 eV either way. Silica's is 9.9 eV against a measured 8.9 (Afanas'ev and Stesmans, 2000), and MgO's barriers on GaN are 2.3 eV for holes and 0.1 for electrons, against a measured 1.2 and 2.8 (Supardan and colleagues, 2019)."], "against_photoemission": "This very pair wasn't compared. In the check's La₂O₃ on GaN, the barrier for holes is 0.97 eV below one group's measured value. Nitrogen moves the valence edge, and this design may miss by another amount.", "quench_ps": 13.8, "partly_crystallised": false, "strongest_bragg_peak_of_the_cations": 0.287, "barriers_ev": {"electrons": 1.955, "holes": -0.458}, "r2scan_gap_at_one_k_point_ev": 1.373, "largest_force_left_ev_angstrom": 0.092, "structure_from_learned_potential": {"lattice_angstrom": [[9.567, 5.524, 0.0], [-9.567, 5.524, 0.0], [0.0, 0.0, 47.341]], "sites_fractional": [["Ga", 0.9895, 0.4946, 0.592], ["Ga", 0.1675, 0.8344, 0.5858], ["Ga", 0.0036, 0.0044, 0.5957], ["Ga", 0.1608, 0.3298, 0.5927], ["Ga", 0.3315, 0.6687, 0.5946], ["Ga", 0.3326, 0.1709, 0.5925], ["Ga", 0.4961, 0.5031, 0.5938], ["Ga", 0.6643, 0.8491, 0.5929], ["Ga", 0.5185, 0.002, 0.5933], ["Ga", 0.6625, 0.3387, 0.5931], ["Ga", 0.8284, 0.6681, 0.5929], ["Ga", 0.815, 0.146, 0.5894], ["N", 0.1624, 0.6631, 0.5798], ["N", 0.3413, 0.0019, 0.5819], ["N", 0.1656, 0.1661, 0.5783], ["N", 0.3278, 0.5009, 0.5807], ["N", 0.4916, 0.8283, 0.5777], ["N", 0.4962, 0.3372, 0.5788], ["N", 0.661, 0.6746, 0.5801], ["N", 0.8387, 0.9956, 0.5776], ["N", 0.6646, 0.1751, 0.5774], ["N", 0.8298, 0.5029, 0.5781], ["N", 0.0002, 0.8357, 0.5798], ["N", 0.9894, 0.324, 0.5799], ["Ga", 0.1667, 0.6645, 0.5374], ["Ga", 0.3369, 0.0025, 0.5378], ["Ga", 0.1659, 0.1663, 0.5379], ["Ga", 0.3334, 0.5003, 0.5386], ["Ga", 0.499, 0.8321, 0.5373], ["Ga", 0.5001, 0.3345, 0.5379], ["Ga", 0.6652, 0.6677, 0.5385], ["Ga", 0.8344, 0.9986, 0.537], ["Ga", 0.6665, 0.1687, 0.5368], ["Ga", 0.8324, 0.5, 0.5376], ["Ga", 0.9976, 0.8338, 0.5376], ["Ga", 0.9989, 0.3318, 0.538], ["N", 0.0, 0.5, 0.5243], ["N", 0.1667, 0.8333, 0.5243], ["N", 0.0, 0.0, 0.5243], ["N", 0.1667, 0.3333, 0.5243], ["N", 0.3333, 0.6667, 0.5243], ["N", 0.3333, 0.1667, 0.5243], ["N", 0.5, 0.5, 0.5243], ["N", 0.6667, 0.8333, 0.5243], ["N", 0.5, 0.0, 0.5243], ["N", 0.6667, 0.3333, 0.5243], ["N", 0.8333, 0.6667, 0.5243], ["N", 0.8333, 0.1667, 0.5243], ["Ga", 0.0, 0.5, 0.4829], ["Ga", 0.1667, 0.8333, 0.4829], ["Ga", 0.0, 0.0, 0.4829], ["Ga", 0.1667, 0.3333, 0.4829], ["Ga", 0.3333, 0.6667, 0.4829], ["Ga", 0.3333, 0.1667, 0.4829], ["Ga", 0.5, 0.5, 0.4829], ["Ga", 0.6667, 0.8333, 0.4829], ["Ga", 0.5, 0.0, 0.4829], ["Ga", 0.6667, 0.3333, 0.4829], ["Ga", 0.8333, 0.6667, 0.4829], ["Ga", 0.8333, 0.1667, 0.4829], ["N", 0.1667, 0.6667, 0.4694], ["N", 0.3333, 1.0, 0.4694], ["N", 0.1667, 0.1667, 0.4694], ["N", 0.3333, 0.5, 0.4694], ["N", 0.5, 0.8333, 0.4694], ["N", 0.5, 0.3333, 0.4694], ["N", 0.6667, 0.6667, 0.4694], ["N", 0.8333, 1.0, 0.4694], ["N", 0.6667, 0.1667, 0.4694], ["N", 0.8333, 0.5, 0.4694], ["N", 0.0, 0.8333, 0.4694], ["N", 1.0, 0.3333, 0.4694], ["Ga", 0.1667, 0.6667, 0.4281], ["Ga", 0.3333, 1.0, 0.4281], ["Ga", 0.1667, 0.1667, 0.4281], ["Ga", 0.3333, 0.5, 0.4281], ["Ga", 0.5, 0.8333, 0.4281], ["Ga", 0.5, 0.3333, 0.4281], ["Ga", 0.6667, 0.6667, 0.4281], ["Ga", 0.8333, 1.0, 0.4281], ["Ga", 0.6667, 0.1667, 0.4281], ["Ga", 0.8333, 0.5, 0.4281], ["Ga", 0.0, 0.8333, 0.4281], ["Ga", 1.0, 0.3333, 0.4281], ["N", 0.0, 0.5, 0.4146], ["N", 0.1667, 0.8333, 0.4146], ["N", 0.0, 0.0, 0.4146], ["N", 0.1667, 0.3333, 0.4146], ["N", 0.3333, 0.6667, 0.4146], ["N", 0.3333, 0.1667, 0.4146], ["N", 0.5, 0.5, 0.4146], ["N", 0.6667, 0.8333, 0.4146], ["N", 0.5, 0.0, 0.4146], ["N", 0.6667, 0.3333, 0.4146], ["N", 0.8333, 0.6667, 0.4146], ["N", 0.8333, 0.1667, 0.4146], ["Ga", 0.0, 0.5, 0.3732], ["Ga", 0.1667, 0.8333, 0.3732], ["Ga", 0.0, 0.0, 0.3732], ["Ga", 0.1667, 0.3333, 0.3732], ["Ga", 0.3333, 0.6667, 0.3732], ["Ga", 0.3333, 0.1667, 0.3732], ["Ga", 0.5, 0.5, 0.3732], ["Ga", 0.6667, 0.8333, 0.3732], ["Ga", 0.5, 0.0, 0.3732], ["Ga", 0.6667, 0.3333, 0.3732], ["Ga", 0.8333, 0.6667, 0.3732], ["Ga", 0.8333, 0.1667, 0.3732], ["N", 0.1667, 0.6667, 0.3597], ["N", 0.3333, 1.0, 0.3597], ["N", 0.1667, 0.1667, 0.3597], ["N", 0.3333, 0.5, 0.3597], ["N", 0.5, 0.8333, 0.3597], ["N", 0.5, 0.3333, 0.3597], ["N", 0.6667, 0.6667, 0.3597], ["N", 0.8333, 1.0, 0.3597], ["N", 0.6667, 0.1667, 0.3597], ["N", 0.8333, 0.5, 0.3597], ["N", 0.0, 0.8333, 0.3597], ["N", 1.0, 0.3333, 0.3597], ["H", 0.3333, 1.0, 0.3382], ["H", 0.1667, 0.1667, 0.3382], ["H", 0.3333, 0.5, 0.3382], ["H", 0.5, 0.8333, 0.3382], ["H", 0.6667, 0.6667, 0.3382], ["H", 0.6667, 0.1667, 0.3382], ["H", 0.8333, 0.5, 0.3382], ["H", 0.0, 0.8333, 0.3382], ["H", 1.0, 0.3333, 0.3382], ["Ga", 0.0011, 0.4969, 0.9952], ["Ga", 0.1692, 0.8309, 0.0136], ["Ga", 0.0073, 0.9939, 0.9967], ["Ga", 0.1689, 0.3231, 0.9985], ["Ga", 0.335, 0.6659, 0.002], ["Ga", 0.3379, 0.1574, 0.995], ["Ga", 0.5009, 0.4958, 0.0074], ["Ga", 0.6681, 0.8269, 0.9998], ["Ga", 0.505, 0.9939, 0.003], ["Ga", 0.6699, 0.3299, 0.0019], ["Ga", 0.8329, 0.6562, 0.9998], ["Ga", 0.8352, 0.1649, 0.9964], ["N", 0.1648, 0.6598, 0.0152], ["N", 0.339, 0.9988, 0.015], ["N", 0.1729, 0.1582, 0.012], ["N", 0.3325, 0.4952, 0.0136], ["N", 0.5043, 0.8286, 0.015], ["N", 0.4982, 0.3264, 0.0132], ["N", 0.6698, 0.6615, 0.0145], ["N", 0.8391, 0.9982, 0.0107], ["N", 0.6722, 0.1637, 0.0143], ["N", 0.8367, 0.494, 0.0137], ["N", 0.9974, 0.8268, 0.0144], ["N", 0.0033, 0.3305, 0.0111], ["Ga", 0.1654, 0.661, 0.0565], ["Ga", 0.3378, 0.0045, 0.0565], ["Ga", 0.1676, 0.1651, 0.0535], ["Ga", 0.3313, 0.4985, 0.0556], ["Ga", 0.501, 0.8328, 0.0556], ["Ga", 0.4994, 0.3304, 0.0553], ["Ga", 0.6683, 0.6677, 0.0558], ["Ga", 0.8348, 0.0014, 0.0533], ["Ga", 0.6693, 0.167, 0.0551], ["Ga", 0.8349, 0.4996, 0.0546], ["Ga", 0.9955, 0.8333, 0.0561], ["Ga", 0.9998, 0.3328, 0.0531], ["N", 0.0, 0.5, 0.0684], ["N", 0.1667, 0.8333, 0.0684], ["N", 0.0, 0.0, 0.0684], ["N", 0.1667, 0.3333, 0.0684], ["N", 0.3333, 0.6667, 0.0684], ["N", 0.3333, 0.1667, 0.0684], ["N", 0.5, 0.5, 0.0684], ["N", 0.6667, 0.8333, 0.0684], ["N", 0.5, 0.0, 0.0684], ["N", 0.6667, 0.3333, 0.0684], ["N", 0.8333, 0.6667, 0.0684], ["N", 0.8333, 0.1667, 0.0684], ["Ga", 0.0, 0.5, 0.1097], ["Ga", 0.1667, 0.8333, 0.1097], ["Ga", 0.0, 0.0, 0.1097], ["Ga", 0.1667, 0.3333, 0.1097], ["Ga", 0.3333, 0.6667, 0.1097], ["Ga", 0.3333, 0.1667, 0.1097], ["Ga", 0.5, 0.5, 0.1097], ["Ga", 0.6667, 0.8333, 0.1097], ["Ga", 0.5, 0.0, 0.1097], ["Ga", 0.6667, 0.3333, 0.1097], ["Ga", 0.8333, 0.6667, 0.1097], ["Ga", 0.8333, 0.1667, 0.1097], ["N", 0.1667, 0.6667, 0.1232], ["N", 0.3333, 1.0, 0.1232], ["N", 0.1667, 0.1667, 0.1232], ["N", 0.3333, 0.5, 0.1232], ["N", 0.5, 0.8333, 0.1232], ["N", 0.5, 0.3333, 0.1232], ["N", 0.6667, 0.6667, 0.1232], ["N", 0.8333, 1.0, 0.1232], ["N", 0.6667, 0.1667, 0.1232], ["N", 0.8333, 0.5, 0.1232], ["N", 0.0, 0.8333, 0.1232], ["N", 1.0, 0.3333, 0.1232], ["Ga", 0.1667, 0.6667, 0.1646], ["Ga", 0.3333, 1.0, 0.1646], ["Ga", 0.1667, 0.1667, 0.1646], ["Ga", 0.3333, 0.5, 0.1646], ["Ga", 0.5, 0.8333, 0.1646], ["Ga", 0.5, 0.3333, 0.1646], ["Ga", 0.6667, 0.6667, 0.1646], ["Ga", 0.8333, 1.0, 0.1646], ["Ga", 0.6667, 0.1667, 0.1646], ["Ga", 0.8333, 0.5, 0.1646], ["Ga", 0.0, 0.8333, 0.1646], ["Ga", 1.0, 0.3333, 0.1646], ["N", 0.0, 0.5, 0.1781], ["N", 0.1667, 0.8333, 0.1781], ["N", 0.0, 0.0, 0.1781], ["N", 0.1667, 0.3333, 0.1781], ["N", 0.3333, 0.6667, 0.1781], ["N", 0.3333, 0.1667, 0.1781], ["N", 0.5, 0.5, 0.1781], ["N", 0.6667, 0.8333, 0.1781], ["N", 0.5, 0.0, 0.1781], ["N", 0.6667, 0.3333, 0.1781], ["N", 0.8333, 0.6667, 0.1781], ["N", 0.8333, 0.1667, 0.1781], ["Ga", 0.0, 0.5, 0.2194], ["Ga", 0.1667, 0.8333, 0.2194], ["Ga", 0.0, 0.0, 0.2194], ["Ga", 0.1667, 0.3333, 0.2194], ["Ga", 0.3333, 0.6667, 0.2194], ["Ga", 0.3333, 0.1667, 0.2194], ["Ga", 0.5, 0.5, 0.2194], ["Ga", 0.6667, 0.8333, 0.2194], ["Ga", 0.5, 0.0, 0.2194], ["Ga", 0.6667, 0.3333, 0.2194], ["Ga", 0.8333, 0.6667, 0.2194], ["Ga", 0.8333, 0.1667, 0.2194], ["N", 0.1667, 0.6667, 0.233], ["N", 0.3333, 1.0, 0.233], ["N", 0.1667, 0.1667, 0.233], ["N", 0.3333, 0.5, 0.233], ["N", 0.5, 0.8333, 0.233], ["N", 0.5, 0.3333, 0.233], ["N", 0.6667, 0.6667, 0.233], ["N", 0.8333, 1.0, 0.233], ["N", 0.6667, 0.1667, 0.233], ["N", 0.8333, 0.5, 0.233], ["N", 0.0, 0.8333, 0.233], ["N", 1.0, 0.3333, 0.233], ["H", 0.3333, 1.0, 0.2545], ["H", 0.1667, 0.1667, 0.2545], ["H", 0.3333, 0.5, 0.2545], ["H", 0.5, 0.8333, 0.2545], ["H", 0.6667, 0.6667, 0.2545], ["H", 0.6667, 0.1667, 0.2545], ["H", 0.8333, 0.5, 0.2545], ["H", 0.0, 0.8333, 0.2545], ["H", 1.0, 0.3333, 0.2545], ["O", 0.2025, 0.4467, 0.7216], ["N", 0.7232, 0.9701, 0.9139], ["La", 0.0746, 0.0126, 0.8501], ["La", 0.2059, 0.0697, 0.7801], ["O", 0.4465, 0.2629, 0.7702], ["La", 0.7614, 0.5785, 0.8513], ["O", 0.1916, 0.3135, 0.9604], ["Si", 0.8599, 0.889, 0.7278], ["O", 0.1919, 0.2707, 0.7612], ["O", 0.3097, 0.7748, 0.8355], ["O", 0.2781, 0.7854, 0.9162], ["La", 0.4202, 0.4735, 0.685], ["O", 0.9697, 0.3605, 0.684], ["O", 0.3398, 0.6972, 0.6337], ["O", 0.0509, 0.5864, 0.73], ["N", 0.3684, 0.1285, 0.9563], ["O", 0.1637, 0.3164, 0.6316], ["N", 0.2138, 0.5274, 0.7707], ["O", 0.7861, 0.1592, 0.8027], ["La", 0.1281, 0.6932, 0.7991], ["O", 0.9723, 0.0073, 0.8957], ["N", 0.8801, 0.2118, 0.8964], ["O", 0.4421, 0.3425, 0.9074], ["O", 0.4514, 0.3098, 0.714], ["O", 0.8857, 0.5226, 0.7968], ["La", 0.8065, 0.2538, 0.6488], ["O", 0.2458, 0.0429, 0.8814], ["La", 0.6858, 0.2964, 0.7841], ["La", 0.1611, 0.7426, 0.8761], ["Si", 0.0432, 0.3453, 0.8799], ["O", 0.8323, 0.1807, 0.9567], ["O", 0.5108, 0.8723, 0.7967], ["N", 0.015, 0.3211, 0.845], ["La", 0.129, 0.7782, 0.9499], ["O", 0.6546, 0.5077, 0.6773], ["O", 0.8246, 0.95, 0.6993], ["O", 0.6091, 0.3629, 0.822], ["La", 0.8197, 0.4754, 0.9259], ["La", 0.7387, 0.9145, 0.808], ["O", 0.736, 0.387, 0.875], ["O", 0.7479, 0.8537, 0.7538], ["Si", 0.8477, 0.0404, 0.8887], ["La", 0.03, 0.1953, 0.7085], ["O", 0.9898, 0.0366, 0.8033], ["La", 0.504, 0.8678, 0.6642], ["La", 0.453, 0.2262, 0.8648], ["O", 0.9843, 0.4739, 0.6304], ["N", 0.4532, 0.503, 0.7501], ["La", 0.4494, 0.4412, 0.814], ["Si", 0.5104, 0.3803, 0.7448], ["La", 0.0233, 0.2691, 0.7981], ["Si", 0.5307, 0.1525, 0.9509], ["Si", 0.6635, 0.4996, 0.6424], ["Si", 0.7649, 0.134, 0.9257], ["La", 0.82, 0.667, 0.7713], ["La", 0.1564, 0.8347, 0.7197], ["La", 0.1357, 0.5742, 0.665], ["O", 0.5267, 0.0112, 0.9642], ["La", 0.8249, 0.8102, 0.9316], ["N", 0.6542, 0.3443, 0.6331], ["La", 0.4766, 0.7591, 0.7472], ["O", 0.3345, 0.8291, 0.7384], ["O", 0.3179, 0.9525, 0.7999], ["N", 0.0165, 0.5319, 0.9563], ["O", 0.0641, 0.496, 0.8914], ["O", 0.5133, 0.4974, 0.6337], ["O", 0.3234, 0.6819, 0.9645], ["N", 0.8011, 0.6519, 0.6315], ["N", 0.2115, 0.218, 0.6797], ["O", 0.0213, 0.0061, 0.7361], ["O", 0.6708, 0.2282, 0.6864], ["La", 0.4448, 0.1784, 0.6728], ["O", 0.6246, 0.1589, 0.9212], ["O", 0.4585, 0.6943, 0.696], ["O", 0.0198, 0.7757, 0.8404], ["O", 0.687, 0.6741, 0.8099], ["O", 0.0693, 0.8127, 0.7684], ["O", 0.8047, 0.9972, 0.8558], ["O", 0.1575, 0.3175, 0.8958], ["O", 0.683, 0.5969, 0.9031], ["O", 0.6508, 0.3075, 0.9631], ["O", 0.4375, 0.5885, 0.9105], ["Si", 0.0906, 0.478, 0.7432], ["O", 0.5216, 0.0479, 0.8393], ["La", 0.8089, 0.4582, 0.7056], ["La", 0.1916, 0.4887, 0.9338], ["N", 0.5059, 0.4842, 0.8597], ["O", 0.2797, 0.2015, 0.8259], ["O", 0.3605, 0.944, 0.6782], ["O", 0.6506, 0.7928, 0.9624], ["La", 0.2093, 0.1644, 0.9255], ["La", 0.4933, 0.8112, 0.9311], ["La", 0.9112, 0.8167, 0.6649], ["O", 0.0328, 0.9659, 0.9589], ["O", 0.8374, 0.6511, 0.9615], ["O", 0.0333, 0.6981, 0.6795], ["N", 0.0214, 0.0236, 0.6354], ["La", 0.761, 0.2195, 0.851], ["O", 0.9534, 0.3279, 0.7488], ["Si", 0.4217, 0.9179, 0.8186], ["O", 0.9894, 0.717, 0.9109], ["Si", 0.2797, 0.4339, 0.7528], ["Si", 0.168, 0.1783, 0.645], ["Si", 0.5102, 0.5057, 0.8959], ["N", 0.687, 0.4482, 0.7472], ["N", 0.6628, 0.004, 0.6214], ["O", 0.867, 0.748, 0.7196], ["O", 0.3082, 0.1737, 0.6312]]}, "structure_after_r2scan": {"lattice_angstrom": [[9.567, 5.524, 0.0], [-9.567, 5.524, 0.0], [0.0, 0.0, 47.341]], "sites_fractional": [["Ga", 0.9903, 0.4971, 0.5923], ["Ga", 0.1677, 0.836, 0.5865], ["Ga", 0.0043, 0.0071, 0.5958], ["Ga", 0.1609, 0.3323, 0.5926], ["Ga", 0.3323, 0.6719, 0.5948], ["Ga", 0.3322, 0.1733, 0.5928], ["Ga", 0.4952, 0.5046, 0.5937], ["Ga", 0.6647, 0.8505, 0.5931], ["Ga", 0.5192, 0.0041, 0.5933], ["Ga", 0.662, 0.3404, 0.5932], ["Ga", 0.8278, 0.6695, 0.5932], ["Ga", 0.8146, 0.1472, 0.5901], ["N", 0.163, 0.6653, 0.5796], ["N", 0.3412, 0.0041, 0.5819], ["N", 0.166, 0.1685, 0.5782], ["N", 0.328, 0.5035, 0.5805], ["N", 0.4928, 0.8309, 0.5777], ["N", 0.4957, 0.3389, 0.5787], ["N", 0.6604, 0.6754, 0.5799], ["N", 0.8385, 0.9971, 0.5776], ["N", 0.665, 0.177, 0.5773], ["N", 0.8303, 0.5049, 0.5782], ["N", 0.0003, 0.8372, 0.5799], ["N", 0.9891, 0.3257, 0.58], ["Ga", 0.1667, 0.6648, 0.5377], ["Ga", 0.337, 0.0028, 0.5382], ["Ga", 0.1659, 0.1665, 0.5379], ["Ga", 0.3334, 0.5006, 0.5388], ["Ga", 0.4991, 0.8323, 0.5374], ["Ga", 0.4999, 0.3346, 0.5381], ["Ga", 0.6651, 0.668, 0.5387], ["Ga", 0.8344, 0.9989, 0.5372], ["Ga", 0.6666, 0.1689, 0.537], ["Ga", 0.8325, 0.5003, 0.5379], ["Ga", 0.9976, 0.8339, 0.538], ["Ga", 0.9985, 0.3317, 0.5384], ["N", 0.0, 0.5, 0.5243], ["N", 0.1667, 0.8333, 0.5243], ["N", 0.0, 0.0, 0.5243], ["N", 0.1667, 0.3333, 0.5243], ["N", 0.3333, 0.6667, 0.5243], ["N", 0.3333, 0.1667, 0.5243], ["N", 0.5, 0.5, 0.5243], ["N", 0.6667, 0.8333, 0.5243], ["N", 0.5, 0.0, 0.5243], ["N", 0.6667, 0.3333, 0.5243], ["N", 0.8333, 0.6667, 0.5243], ["N", 0.8333, 0.1667, 0.5243], ["Ga", 0.0, 0.5, 0.4829], ["Ga", 0.1667, 0.8333, 0.4829], ["Ga", 0.0, 0.0, 0.4829], ["Ga", 0.1667, 0.3333, 0.4829], ["Ga", 0.3333, 0.6667, 0.4829], ["Ga", 0.3333, 0.1667, 0.4829], ["Ga", 0.5, 0.5, 0.4829], ["Ga", 0.6667, 0.8333, 0.4829], ["Ga", 0.5, 0.0, 0.4829], ["Ga", 0.6667, 0.3333, 0.4829], ["Ga", 0.8333, 0.6667, 0.4829], ["Ga", 0.8333, 0.1667, 0.4829], ["N", 0.1667, 0.6667, 0.4694], ["N", 0.3333, 1.0, 0.4694], ["N", 0.1667, 0.1667, 0.4694], ["N", 0.3333, 0.5, 0.4694], ["N", 0.5, 0.8333, 0.4694], ["N", 0.5, 0.3333, 0.4694], ["N", 0.6667, 0.6667, 0.4694], ["N", 0.8333, 1.0, 0.4694], ["N", 0.6667, 0.1667, 0.4694], ["N", 0.8333, 0.5, 0.4694], ["N", 0.0, 0.8333, 0.4694], ["N", 1.0, 0.3333, 0.4694], ["Ga", 0.1667, 0.6667, 0.4281], ["Ga", 0.3333, 1.0, 0.4281], ["Ga", 0.1667, 0.1667, 0.4281], ["Ga", 0.3333, 0.5, 0.4281], ["Ga", 0.5, 0.8333, 0.4281], ["Ga", 0.5, 0.3333, 0.4281], ["Ga", 0.6667, 0.6667, 0.4281], ["Ga", 0.8333, 1.0, 0.4281], ["Ga", 0.6667, 0.1667, 0.4281], ["Ga", 0.8333, 0.5, 0.4281], ["Ga", 0.0, 0.8333, 0.4281], ["Ga", 1.0, 0.3333, 0.4281], ["N", 0.0, 0.5, 0.4146], ["N", 0.1667, 0.8333, 0.4146], ["N", 0.0, 0.0, 0.4146], ["N", 0.1667, 0.3333, 0.4146], ["N", 0.3333, 0.6667, 0.4146], ["N", 0.3333, 0.1667, 0.4146], ["N", 0.5, 0.5, 0.4146], ["N", 0.6667, 0.8333, 0.4146], ["N", 0.5, 0.0, 0.4146], ["N", 0.6667, 0.3333, 0.4146], ["N", 0.8333, 0.6667, 0.4146], ["N", 0.8333, 0.1667, 0.4146], ["Ga", 0.0, 0.5, 0.3732], ["Ga", 0.1667, 0.8333, 0.3732], ["Ga", 0.0, 0.0, 0.3732], ["Ga", 0.1667, 0.3333, 0.3732], ["Ga", 0.3333, 0.6667, 0.3732], ["Ga", 0.3333, 0.1667, 0.3732], ["Ga", 0.5, 0.5, 0.3732], ["Ga", 0.6667, 0.8333, 0.3732], ["Ga", 0.5, 0.0, 0.3732], ["Ga", 0.6667, 0.3333, 0.3732], ["Ga", 0.8333, 0.6667, 0.3732], ["Ga", 0.8333, 0.1667, 0.3732], ["N", 0.1667, 0.6667, 0.3597], ["N", 0.3333, 1.0, 0.3597], ["N", 0.1667, 0.1667, 0.3597], ["N", 0.3333, 0.5, 0.3597], ["N", 0.5, 0.8333, 0.3597], ["N", 0.5, 0.3333, 0.3597], ["N", 0.6667, 0.6667, 0.3597], ["N", 0.8333, 1.0, 0.3597], ["N", 0.6667, 0.1667, 0.3597], ["N", 0.8333, 0.5, 0.3597], ["N", 0.0, 0.8333, 0.3597], ["N", 1.0, 0.3333, 0.3597], ["H", 0.3333, 1.0, 0.3382], ["H", 0.1667, 0.1667, 0.3382], ["H", 0.3333, 0.5, 0.3382], ["H", 0.5, 0.8333, 0.3382], ["H", 0.6667, 0.6667, 0.3382], ["H", 0.6667, 0.1667, 0.3382], ["H", 0.8333, 0.5, 0.3382], ["H", 0.0, 0.8333, 0.3382], ["H", 1.0, 0.3333, 0.3382], ["Ga", 0.0004, 0.4993, 0.995], ["Ga", 0.1693, 0.8322, 0.0129], ["Ga", 0.0074, 0.9966, 0.9965], ["Ga", 0.1685, 0.3254, 0.9982], ["Ga", 0.3354, 0.6695, 0.0015], ["Ga", 0.3379, 0.1605, 0.9947], ["Ga", 0.5012, 0.499, 0.0064], ["Ga", 0.6676, 0.8292, 0.9992], ["Ga", 0.5052, 0.9964, 0.0026], ["Ga", 0.6699, 0.3323, 0.0017], ["Ga", 0.8327, 0.6584, 0.9995], ["Ga", 0.8346, 0.1669, 0.9963], ["N", 0.1652, 0.6618, 0.0153], ["N", 0.3388, 0.0003, 0.0148], ["N", 0.173, 0.1607, 0.012], ["N", 0.333, 0.4983, 0.0134], ["N", 0.5047, 0.8315, 0.015], ["N", 0.4985, 0.3295, 0.0132], ["N", 0.6698, 0.6641, 0.0144], ["N", 0.8391, 0.0003, 0.0108], ["N", 0.6722, 0.166, 0.0143], ["N", 0.8361, 0.4961, 0.0138], ["N", 0.9982, 0.8291, 0.0143], ["N", 0.0027, 0.3317, 0.0113], ["Ga", 0.1654, 0.6615, 0.0561], ["Ga", 0.3376, 0.0044, 0.056], ["Ga", 0.1677, 0.1655, 0.0533], ["Ga", 0.3315, 0.4989, 0.0551], ["Ga", 0.5011, 0.8331, 0.0553], ["Ga", 0.4994, 0.3311, 0.0549], ["Ga", 0.6682, 0.6678, 0.0554], ["Ga", 0.8347, 0.0016, 0.053], ["Ga", 0.6694, 0.1673, 0.0549], ["Ga", 0.8348, 0.4998, 0.0543], ["Ga", 0.9956, 0.8334, 0.0556], ["Ga", 0.9996, 0.3329, 0.0529], ["N", 0.0, 0.5, 0.0684], ["N", 0.1667, 0.8333, 0.0684], ["N", 0.0, 0.0, 0.0684], ["N", 0.1667, 0.3333, 0.0684], ["N", 0.3333, 0.6667, 0.0684], ["N", 0.3333, 0.1667, 0.0684], ["N", 0.5, 0.5, 0.0684], ["N", 0.6667, 0.8333, 0.0684], ["N", 0.5, 0.0, 0.0684], ["N", 0.6667, 0.3333, 0.0684], ["N", 0.8333, 0.6667, 0.0684], ["N", 0.8333, 0.1667, 0.0684], ["Ga", 0.0, 0.5, 0.1097], ["Ga", 0.1667, 0.8333, 0.1097], ["Ga", 0.0, 0.0, 0.1097], ["Ga", 0.1667, 0.3333, 0.1097], ["Ga", 0.3333, 0.6667, 0.1097], ["Ga", 0.3333, 0.1667, 0.1097], ["Ga", 0.5, 0.5, 0.1097], ["Ga", 0.6667, 0.8333, 0.1097], ["Ga", 0.5, 0.0, 0.1097], ["Ga", 0.6667, 0.3333, 0.1097], ["Ga", 0.8333, 0.6667, 0.1097], ["Ga", 0.8333, 0.1667, 0.1097], ["N", 0.1667, 0.6667, 0.1232], ["N", 0.3333, 1.0, 0.1232], ["N", 0.1667, 0.1667, 0.1232], ["N", 0.3333, 0.5, 0.1232], ["N", 0.5, 0.8333, 0.1232], ["N", 0.5, 0.3333, 0.1232], ["N", 0.6667, 0.6667, 0.1232], ["N", 0.8333, 1.0, 0.1232], ["N", 0.6667, 0.1667, 0.1232], ["N", 0.8333, 0.5, 0.1232], ["N", 0.0, 0.8333, 0.1232], ["N", 1.0, 0.3333, 0.1232], ["Ga", 0.1667, 0.6667, 0.1646], ["Ga", 0.3333, 1.0, 0.1646], ["Ga", 0.1667, 0.1667, 0.1646], ["Ga", 0.3333, 0.5, 0.1646], ["Ga", 0.5, 0.8333, 0.1646], ["Ga", 0.5, 0.3333, 0.1646], ["Ga", 0.6667, 0.6667, 0.1646], ["Ga", 0.8333, 1.0, 0.1646], ["Ga", 0.6667, 0.1667, 0.1646], ["Ga", 0.8333, 0.5, 0.1646], ["Ga", 0.0, 0.8333, 0.1646], ["Ga", 1.0, 0.3333, 0.1646], ["N", 0.0, 0.5, 0.1781], ["N", 0.1667, 0.8333, 0.1781], ["N", 0.0, 0.0, 0.1781], ["N", 0.1667, 0.3333, 0.1781], ["N", 0.3333, 0.6667, 0.1781], ["N", 0.3333, 0.1667, 0.1781], ["N", 0.5, 0.5, 0.1781], ["N", 0.6667, 0.8333, 0.1781], ["N", 0.5, 0.0, 0.1781], ["N", 0.6667, 0.3333, 0.1781], ["N", 0.8333, 0.6667, 0.1781], ["N", 0.8333, 0.1667, 0.1781], ["Ga", 0.0, 0.5, 0.2194], ["Ga", 0.1667, 0.8333, 0.2194], ["Ga", 0.0, 0.0, 0.2194], ["Ga", 0.1667, 0.3333, 0.2194], ["Ga", 0.3333, 0.6667, 0.2194], ["Ga", 0.3333, 0.1667, 0.2194], ["Ga", 0.5, 0.5, 0.2194], ["Ga", 0.6667, 0.8333, 0.2194], ["Ga", 0.5, 0.0, 0.2194], ["Ga", 0.6667, 0.3333, 0.2194], ["Ga", 0.8333, 0.6667, 0.2194], ["Ga", 0.8333, 0.1667, 0.2194], ["N", 0.1667, 0.6667, 0.233], ["N", 0.3333, 1.0, 0.233], ["N", 0.1667, 0.1667, 0.233], ["N", 0.3333, 0.5, 0.233], ["N", 0.5, 0.8333, 0.233], ["N", 0.5, 0.3333, 0.233], ["N", 0.6667, 0.6667, 0.233], ["N", 0.8333, 1.0, 0.233], ["N", 0.6667, 0.1667, 0.233], ["N", 0.8333, 0.5, 0.233], ["N", 0.0, 0.8333, 0.233], ["N", 1.0, 0.3333, 0.233], ["H", 0.3333, 1.0, 0.2545], ["H", 0.1667, 0.1667, 0.2545], ["H", 0.3333, 0.5, 0.2545], ["H", 0.5, 0.8333, 0.2545], ["H", 0.6667, 0.6667, 0.2545], ["H", 0.6667, 0.1667, 0.2545], ["H", 0.8333, 0.5, 0.2545], ["H", 0.0, 0.8333, 0.2545], ["H", 1.0, 0.3333, 0.2545], ["O", 0.202, 0.4597, 0.7213], ["N", 0.7227, 0.9751, 0.9138], ["La", 0.0731, 0.0225, 0.8497], ["La", 0.2052, 0.0841, 0.7801], ["O", 0.4477, 0.2782, 0.7707], ["La", 0.7626, 0.588, 0.8499], ["O", 0.1943, 0.3201, 0.9605], ["Si", 0.8555, 0.9035, 0.727], ["O", 0.1912, 0.2843, 0.7608], ["O", 0.3073, 0.7852, 0.8356], ["O", 0.2786, 0.7978, 0.9155], ["La", 0.4159, 0.4824, 0.6851], ["O", 0.9693, 0.3742, 0.6844], ["O", 0.3412, 0.7068, 0.6334], ["O", 0.0516, 0.6006, 0.73], ["N", 0.3677, 0.1317, 0.9563], ["O", 0.1642, 0.3213, 0.6311], ["N", 0.2125, 0.5404, 0.7705], ["O", 0.7881, 0.1738, 0.8025], ["La", 0.1286, 0.7084, 0.798], ["O", 0.972, 0.015, 0.896], ["N", 0.8794, 0.2189, 0.8968], ["O", 0.443, 0.3517, 0.9075], ["O", 0.448, 0.3211, 0.7145], ["O", 0.8861, 0.5393, 0.7968], ["La", 0.8072, 0.2625, 0.6496], ["O", 0.2449, 0.0562, 0.8817], ["La", 0.6897, 0.3116, 0.7838], ["La", 0.1552, 0.7445, 0.8754], ["Si", 0.0404, 0.3536, 0.8804], ["O", 0.8316, 0.1815, 0.957], ["O", 0.5073, 0.8849, 0.7964], ["N", 0.0124, 0.3352, 0.8455], ["La", 0.1286, 0.7845, 0.9492], ["O", 0.6489, 0.5081, 0.6771], ["O", 0.8217, 0.9664, 0.6986], ["O", 0.6112, 0.3717, 0.8222], ["La", 0.8171, 0.4806, 0.9247], ["La", 0.738, 0.929, 0.8074], ["O", 0.7412, 0.4003, 0.8756], ["O", 0.7441, 0.8687, 0.7532], ["Si", 0.8473, 0.0481, 0.8886], ["La", 0.0309, 0.2088, 0.709], ["O", 0.9884, 0.0506, 0.8032], ["La", 0.5052, 0.881, 0.6648], ["La", 0.4513, 0.2366, 0.8639], ["O", 0.9874, 0.4822, 0.6305], ["N", 0.4532, 0.5171, 0.75], ["La", 0.4499, 0.4542, 0.8134], ["Si", 0.5098, 0.3943, 0.745], ["La", 0.026, 0.2851, 0.7987], ["Si", 0.5305, 0.157, 0.9508], ["Si", 0.6601, 0.5034, 0.6424], ["Si", 0.7641, 0.1382, 0.9257], ["La", 0.8173, 0.682, 0.7705], ["La", 0.1524, 0.8479, 0.7198], ["La", 0.1375, 0.5885, 0.6655], ["O", 0.5281, 0.0164, 0.9642], ["La", 0.8232, 0.8145, 0.931], ["N", 0.6538, 0.3494, 0.633], ["La", 0.4724, 0.7715, 0.7472], ["O", 0.3326, 0.8472, 0.7395], ["O", 0.3149, 0.9664, 0.8011], ["N", 0.0158, 0.535, 0.9565], ["O", 0.0611, 0.5023, 0.8931], ["O", 0.51, 0.4998, 0.6333], ["O", 0.3238, 0.6923, 0.9644], ["N", 0.7973, 0.6573, 0.6317], ["N", 0.2107, 0.2262, 0.6795], ["O", 0.0176, 0.018, 0.7356], ["O", 0.6677, 0.2312, 0.6867], ["La", 0.4434, 0.1892, 0.6734], ["O", 0.6238, 0.1634, 0.9213], ["O", 0.4521, 0.7029, 0.6953], ["O", 0.0178, 0.7854, 0.8414], ["O", 0.6866, 0.687, 0.8093], ["O", 0.0667, 0.8281, 0.7683], ["O", 0.8064, 0.007, 0.8556], ["O", 0.1564, 0.326, 0.8958], ["O", 0.6837, 0.6048, 0.9029], ["O", 0.6508, 0.3116, 0.9631], ["O", 0.4393, 0.5973, 0.9104], ["Si", 0.09, 0.4908, 0.7431], ["O", 0.521, 0.0559, 0.8399], ["La", 0.8077, 0.4669, 0.7061], ["La", 0.1936, 0.4951, 0.9337], ["N", 0.5058, 0.4934, 0.8594], ["O", 0.2761, 0.2139, 0.8256], ["O", 0.3583, 0.9548, 0.6775], ["O", 0.6469, 0.795, 0.9621], ["La", 0.2093, 0.1691, 0.9244], ["La", 0.4917, 0.8177, 0.9299], ["La", 0.9058, 0.825, 0.665], ["O", 0.0327, 0.9702, 0.959], ["O", 0.8346, 0.6551, 0.9616], ["O", 0.0315, 0.7102, 0.6794], ["N", 0.0216, 0.0285, 0.6353], ["La", 0.76, 0.2297, 0.8512], ["O", 0.951, 0.3419, 0.7487], ["Si", 0.4194, 0.9291, 0.8188], ["O", 0.9875, 0.7232, 0.9111], ["Si", 0.2796, 0.4478, 0.7527], ["Si", 0.1675, 0.1841, 0.645], ["Si", 0.5112, 0.5139, 0.8953], ["N", 0.6867, 0.4618, 0.7468], ["N", 0.6659, 0.0093, 0.6213], ["O", 0.8622, 0.7624, 0.7186], ["O", 0.3074, 0.1781, 0.6312]]}, "definitions": "The barrier for holes is the channel's valence edge less the insulator's, and that for electrons is the insulator's conduction edge less the channel's. By our own rule, the glass's valence edge passes over one filled level for every 20 anions, which in oxides usually puts it 0.2 to 0.7 eV under the highest, and with nitrogen can put it further. Its conduction edge passes over up to as many empty levels that are spread over fewer than ten atoms.", "run_times": ["r²SCAN and HSE06 on the channel's crystal (4 atoms): 11 s on 16 vCPUs (Intel Xeon).", "melt, quench and vibrations of the glass with PET-MAD, 6 runs (100 atoms): 1,238 to 1,759 s each on 4 vCPUs (AMD EPYC).", "r²SCAN relaxation of the glass in the DFT code, 6 runs (100 atoms): 263 to 801 s each on 16 vCPUs (Intel Xeon).", "levels of the glass in the DFT code, once with HSE06 and twice with dielectric-dependent PBE0, 6 runs (100 atoms): 248 to 489 s each on 16 vCPUs (AMD EPYC, Intel Xeon).", "melt and quench of the insulator on the channel with PET-MAD, 10 runs (276 atoms): 1,114 to 1,629 s each on 16 vCPUs (AMD EPYC).", "r²SCAN relaxation of the stack in the DFT code, 10 runs (366 atoms): 523 to 2,220 s each on 16 vCPUs (Intel Xeon)."]}